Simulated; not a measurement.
{"formula": "Ti2VFe", "space_group": "P4/mmm", "property": "magnetic ground state among collinear orders", "method": {"name": "r²SCAN", "program": "dft", "known_error": "On metals of V to Ni other than oxides and halides in our tests, it told rightly whether a magnet has a net moment or is an antiferromagnet in 82 of 96, made strong magnets' net moments 14% too large on average, and gave moments to 13 of 22 that have no magnetic order. Its competing phases and elements may have used any of our builds. Put on one zero, their energies agreed within 0.13 meV per atom in nine of ten, but about one magnetic run in fifty ended in another state."}, "notes": ["The moments are spins alone, and a site's is that within a sphere whose radius is about 0.4 of its atom's shortest bond.", "r²SCAN puts the magnetic metals Cr, Fe and Co too low in energy beside many of their compounds, so one that has been made can seem unstable, most of all where that element is among its competing phases.", "Plain r²SCAN's moments in the antiferromagnetic metals that we tested were about right where the measured ones are large, but 1 to 2 μB too high where those are about 2 μB or less. Plain r²SCAN also gives moments, small or large, to many metals that have no magnetic order."], "caution": "Some of these results are doubtful; see the notes after them.", "values": {"magnetic_order": "antiferromagnetic", "kind_of_order_is_decided_in_this_method": true, "net_moment_μB_per_formula_unit": 0.0, "site_moments_μB": {"V": [1.95, -1.95], "Fe": [0.32, -0.32]}, "list_of_orders": [{"order": "the ground state's order (spins opposed in all of the V–V pairs at 3.03 Å)", "energy_meV_per_magnetic_atom": -271}, {"order": "spins opposed in half of the V–V pairs at 3.03 Å (0.8 μB on Fe)", "energy_meV_per_magnetic_atom": -137}, {"order": "Fe opposed to Ti and V (spins opposed in all of the Fe–Ti pairs at 2.59 Å, none of the Ti–V pairs at 2.72 Å and none of the V–V pairs at 3.03 Å) (0.6 μB on Ti, 1.4 μB on V and 1.6 μB on Fe)", "energy_meV_per_magnetic_atom": -56}, {"order": "parallel spins (0.2 μB on Ti and 1.2 μB on Fe)", "energy_meV_per_magnetic_atom": 0}]}, "structure": {"cell": {"a": 3.03, "c": 6.236}, "sites": [["Ti", "2g", 0, 0, 0.2675], ["V", "1c", 0.5, 0.5, 0], ["Fe", "1d", 0.5, 0.5, 0.5]], "relaxed_in": "r²SCAN", "starting_structure": "a calculated one from the Alexandria database"}, "ground_state": {"method": "r²SCAN", "program": "dft", "energy_above_hull_meV_per_atom": 18}, "notes_on_the_results": {"notes": ["By their coarse meshes of k-points, the list's energies can be several meV off.", "Spins are opposed in all of the V–V pairs at 3.03 Å and in none at 4.29 Å. The spins form alternating (110) layers, 2.1 Å apart.", "This is the lowest state found from 18 collinear starts. The list's distances and energies, per V, are from rougher runs with fewer k-points, on one structure close to the final one. With the two compared states relaxed and with the full k-points, this state lies 264 meV per V below parallel spins. The list leaves out further states, from −8.0 up."]}}